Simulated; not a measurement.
{"material": "amorphous C₇₄H₁₉B₇ at 2.886 g/cm³", "nominal_atomic_percent": {"B": 7.0, "C": 74.0, "H": 19.0}, "how_its_cells_were_made": "Learned potentials (NEPs) cooled 6 melts of about 116 atoms (starting temperature 4000 K) at 8.8 to 560 K/ps, at the stated density. Of several coolings of each, the amorphous one of lowest energy was annealed by the learned potential PET-MAD. The amorphous ones were 6 from NEP89. VASP, in r²SCAN+rVV10 without spin, then relaxed each glass's atoms at 0 K. Springs hindered gas molecules from forming while it was hot. The density is an input. So fast a quench leaves far more dangling bonds than a real film has, and the composition may really crystallise or unmix.", "cell": "Number 3 of 6. One cell's values scatter about the glass's.", "atoms_in_the_cell": {"B": 8, "C": 85, "H": 22}, "structure": {"method": "A learned potential's quench, last relaxed in r²SCAN+rVV10 by our DFT code.", "cubic_cell_side_angstrom": 8.662, "positions_angstrom": {"B": [[4.46, 1.1, 2.2], [3.53, 2.61, 6.04], [6.89, 2.41, 8.49], [0.54, 7.99, 0.93], [0.6, 5.55, 3.74], [5.68, 4.92, 6.55], [4.27, 7.61, 7.46], [7.75, 8.06, 5.65]], "C": [[1.66, 1.11, 6.61], [7.6, 6.31, 8.39], [7.55, 2.33, 2.46], [5.24, 2.98, 3.62], [1.42, 7.88, 5.09], [0.94, 2.36, 8.46], [2.18, 7.75, 1.14], [0.99, 4.92, 7.78], [8.04, 7.89, 3.41], [2.82, 0.9, 4.34], [1.54, 3.72, 8.6], [8.46, 7.57, 8.31], [3.24, 2.03, 8.46], [1.86, 0.11, 0.19], [3.94, 4.37, 0.16], [3.53, 8.49, 5.23], [1.93, 1.55, 2.0], [1.47, 0.69, 4.98], [5.01, 8.31, 5.06], [6.47, 1.07, 4.0], [7.27, 6.42, 5.17], [8.07, 8.26, 2.0], [7.4, 8.6, 8.08], [0.46, 7.22, 5.87], [8.33, 5.03, 8.53], [8.48, 4.39, 1.31], [2.72, 7.28, 4.89], [6.9, 6.92, 3.75], [2.4, 4.85, 5.7], [4.5, 1.93, 0.78], [3.34, 8.65, 6.79], [2.15, 5.32, 1.74], [7.78, 0.35, 4.36], [6.5, 3.69, 6.09], [8.57, 2.79, 4.82], [6.88, 5.62, 2.89], [5.55, 7.59, 6.38], [2.96, 7.98, 2.35], [0.75, 3.2, 5.94], [3.2, 1.46, 7.01], [2.07, 5.69, 3.22], [3.01, 6.89, 3.45], [3.01, 0.77, 2.79], [1.58, 2.9, 2.57], [6.0, 5.51, 1.67], [1.87, 8.51, 7.38], [6.8, 0.72, 0.41], [3.27, 3.97, 6.69], [3.1, 6.15, 5.82], [0.96, 7.33, 7.31], [2.03, 1.51, 0.5], [5.52, 7.67, 3.66], [6.33, 1.27, 6.33], [1.84, 6.17, 7.96], [3.39, 6.26, 7.29], [0.25, 1.35, 4.36], [3.59, 5.29, 1.31], [8.28, 5.34, 2.51], [0.26, 2.45, 3.31], [6.08, 4.06, 1.09], [3.18, 2.29, 4.59], [4.66, 2.31, 4.79], [0.9, 4.7, 6.22], [5.63, 1.44, 0.0], [2.91, 3.51, 8.18], [6.65, 2.5, 6.94], [0.09, 5.79, 5.28], [2.41, 4.54, 4.18], [6.31, 6.42, 0.51], [6.15, 6.25, 6.02], [4.72, 3.42, 1.04], [0.65, 2.07, 7.01], [7.37, 3.26, 1.26], [6.62, 2.54, 3.66], [5.81, 0.4, 2.79], [5.52, 1.08, 5.11], [1.32, 4.04, 1.43], [7.2, 3.16, 4.89], [4.6, 5.82, 2.03], [7.12, 0.74, 1.86], [1.84, 6.46, 0.78], [2.52, 3.29, 3.7], [6.76, 8.6, 6.77], [4.28, 4.94, 7.41], [4.48, 6.51, 3.33]], "H": [[4.17, 3.59, 1.95], [1.04, 0.96, 2.15], [7.42, 7.5, 1.61], [6.17, 4.31, 0.02], [8.63, 6.25, 2.02], [7.74, 4.31, 7.96], [7.24, 6.24, 7.35], [4.94, 3.01, 5.67], [4.76, 5.78, 4.09], [0.04, 2.21, 0.36], [5.23, 1.05, 7.76], [0.38, 7.46, 3.66], [3.92, 7.79, 1.82], [5.02, 4.04, 3.59], [6.55, 4.86, 3.6], [6.06, 7.43, 0.78], [4.71, 2.53, 2.79], [4.49, 7.94, 8.6], [4.09, 5.9, 5.45], [5.52, 6.2, 8.48], [8.37, 1.57, 6.93], [1.71, 2.96, 5.59]]}}, "density": {"method": "It's an input.", "g_per_cm3": 2.89}, "pressure": {"method": "The static pressure at that density, in r²SCAN+rVV10 by our DFT code.", "known_error": "It was within 1.5 GPa of VASP's in 19 films. It depends on the quench, and isn't a prediction of a deposited film's stress.", "caution": "Some of these results are doubtful; see the notes after them.", "gpa": 16.0, "notes_on_the_results": {"caution": ["At this density the quenched network is strongly compressed, so the values below aren't those of a film that is free of stress."]}}, "thermal_conductivity": {"method": "Calculated by the harmonic theory of Allen and Feldman, in r²SCAN+rVV10 without spin, by our plane-wave PAW DFT code. That relaxed the cell's atoms again at its volume, to 0.003 eV/Å, and found its force constants by perturbation theory, at 500 eV and the k-point (¼, ¼, ¼). They were interpolated to 4×4×4 wavevectors, with the long-ranged forces of the Born charges. A mode's diffusivity sums its couplings to the others by the heat flux, and we gave that sum's delta function a Gaussian's standard deviation of 2.9 meV, which is four spacings of the lower half of the modes. The modes have Bose–Einstein statistics, and the structure is frozen at every temperature. Anharmonicity, the long free paths of sound waves, any electrons' heat and a film's interfaces are left out.", "known_error": "It failed its check, and can read far too low. For 17 films of silicon nitride, silicon and carbon at room temperature, it gave a median 0.7 of the measured value, and 0.4 to 1.0 for eight in ten. It told them apart no better than one constant does. Hydrogenated silicon came out at a third of the measured value, and a bulk diamond-like carbon at under a tenth. Three carbon films read 0.8 to 1.5 at room temperature, and 0.4 to 0.9 at 100 K.", "cautions": ["Some of these results are doubtful; see the notes after them."], "at_300_k_w_per_m_k": 2.15, "along_x_y_and_z_at_300_k_w_per_m_k": [1.96, 2.21, 2.29], "by_temperature_w_per_m_k": {"100 K": 0.451, "150 K": 0.891, "200 K": 1.35, "250 K": 1.78, "300 K": 2.15, "400 K": 2.71, "500 K": 3.09, "600 K": 3.34}, "notes_on_the_results": {"cautions": ["In this cell, halving or doubling the Gaussian changes the value at 300 K by 15%.", "In this cell, halving or doubling the Gaussian changes the value at 100 K by 47%."]}}, "dielectric_response": {"method": "Perturbation theory in r²SCAN+rVV10 by our DFT code, on a shifted 2×2×2 mesh, with the ions' part from the harmonic modes at Γ. One soft mode can dominate that part in a cell.", "known_error": "These weren't checked against measurements, and defect levels in a quenched cell's gap can inflate them. In 16 cells the electronic constant was a median 7% above that of a method in VASP, and the static one 11%.", "electronic_dielectric_constant": 9.14, "static_dielectric_constant": 11.4, "mean_born_charges_e": {"B": 0.97, "C": -0.09, "H": -0.02}}, "run_times": ["r²SCAN+rVV10 relaxation, perturbation theory with a field and Allen–Feldman sums in our DFT code (115 atoms): 430 s on 16 vCPUs (AMD EPYC)."]}